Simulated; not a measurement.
{"formula": "Zr2Fe3Al", "space_group": "R-3m", "property": "Bader charges", "method": {"name": "r²SCAN, with Bader's analysis of the density", "program": "our DFT code", "known_error": "In our tests on over 100 crystals, our DFT code's and VASP's mean charges of an element differed by 0.01 e in the median, and by about 0.3 e at most, in perchlorates, where our DFT code's match a calculation with all the electrons."}, "notes": ["A Bader charge is not an oxidation state: in a salt it's usually smaller, and in an alloy it also counts how the atoms share the space.", "Our own script averages the atoms' charges, and gives any maximum of the density on a bond between two like atoms of a non-metal or metalloid to those atoms.", "Electrons between the atoms, as in an electride, count as an atom's unless the density has a maximum there.", "The remaining notes are on the crystal's structure and ground state.", "r²SCAN puts the magnetic metals Cr, Fe and Co too low in energy beside many of their compounds, so one that has been made can seem unstable, most of all where that element is among its competing phases.", "r²SCAN can give a metal moments that are too large, or that the real one lacks, and can choose the wrong order."], "caution": "The crystal's structure or ground state is in some doubt; see the notes after the results.", "values": {"mean_charges_e": {"Zr": 1.23, "Fe": -1.02, "Al": 0.61}, "mean_basin_volumes_Å3": {"Zr": 15.1, "Fe": 16.8, "Al": 11.4}}, "structure": {"cell": {"a": 5.037, "c": 12.55}, "sites": [["Zr", "6c", 0, 0, 0.378], ["Fe", "9d", 0.5, 0, 0.5], ["Al", "3a", 0, 0, 0]], "relaxed_in": "r²SCAN", "starting_structure": "a calculated one from the Alexandria database"}, "ground_state": {"method": "r²SCAN", "program": "our DFT code", "energy_above_hull_meV_per_atom": 15, "magnetic_order": "antiferromagnetic"}, "notes_on_the_results": {"notes": ["The remaining notes are on the crystal's structure and ground state.", "The crystal lies 15 meV per atom above another structure of this formula, one from the Materials Project in space group P6_3/mmc."]}, "run_times": {"this_property": ["Our DFT code, r²SCAN single point with Bader charges (12 atoms, 512 k-points, spin-polarised): 21 s on 16 vCPUs (AMD EPYC)."]}}